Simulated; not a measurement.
{"series": "Pt(CH2CHCH)* → Pt* + CH2CHCH*, on the clean faces of conductors", "what_changes": "the face", "about": "These values are gathered from the members' own records, and the series may have further members that aren't given here. A pair of members is compared in the methods that have both. The methods disagree on it if two put it in opposite orders, each by more than any stated margin, and it's otherwise too close to tell if one is within that margin. Signs are counted likewise. A percentage is null where the mean size is within the margin. Agreement between methods doesn't show that they're right.", "quantities": [{"quantity": "the reaction's energy, in eV", "methods_and_checks": ["Plane-wave PAW DFT. rev-vdW-DF2 made the structures and vibrations, from starts that learned potentials proposed, and r²SCAN+rVV10, optB88-vdW and RPBE are single points on those structures. optB88-vdW is close kin to rev-vdW-DF2, so their agreement shows little, and RPBE has no dispersion, so it binds large fragments too weakly. A star marks what is adsorbed. Each fragment is alone in its cell on a clean face, where a film that grows is crowded and rough. Energies are electronic, with no zero-point energy unless they say so. Against 9 binding energies of H, O and small molecules on Ru, Rh and Ir, derived from measurements, the mean absolute error was 0.33 eV (29% of the mean size) in rev-vdW-DF2, 0.49 (43%) in r²SCAN+rVV10, 0.33 (29%) in optB88-vdW and 0.29 (25%) in RPBE. In rev-vdW-DF2, all of them were too strong. RPBE's error is mostly that of NH₃ and two alkanes, which it binds too weakly or not at all. In rev-vdW-DF2, 7 differences between them of over 0.2 eV (0.61 on average) were 25% off, and 100% had the right sign. So rev-vdW-DF2 missed our pass mark (0.2 eV and 25%, with differences under 50% off and 85% right in sign). Trends between faces are barely tested. No measured case had a halogen, a precursor or a large ligand, or was on Mo or a compound. In all 26 whole reactions that were checked against tabulated enthalpies (of metal halides, carbonyls and RuO₄), all four methods put the way from the gaseous precursor to the film too far uphill, by a mean 1.6 to 1.9 eV a molecule (47% to 57% of the mean size). Their spread doesn't show this error, and how it's shared among the steps is unknown."], "members": [{"member": "Pt(111)", "rev-vdW-DF2": 0.23, "r²SCAN+rVV10": 0.2, "optB88-vdW": 0.27, "RPBE": 0.26}, {"member": "PtSi(011)", "rev-vdW-DF2": 0.07, "r²SCAN+rVV10": 0.06, "optB88-vdW": -0.01, "RPBE": -0.09}], "agreement": {"margin": 0.05, "all methods but RPBE": {"on_each_member's_sign": {"agree": 1, "disagree": 0, "too_close_to_tell": 1}, "on_each_pair's_order": {"agree": 1, "disagree": 0}}, "all methods": {"on_each_member's_sign": {"agree": 1, "disagree": 1}, "on_each_pair's_order": {"agree": 1, "disagree": 0}}, "r²SCAN+rVV10 against rev-vdW-DF2": {"on_each_member's_sign": {"agree": 2, "disagree": 0}, "on_each_pair's_order": {"agree": 1, "disagree": 0}, "mean_difference": -0.02, "mean_absolute_difference_as_percent_of_the_mean_size": 13.3, "mean_absolute_difference_in_changes_between_members_as_percent_of_their_mean_size": 12.5}, "optB88-vdW against rev-vdW-DF2": {"on_each_member's_sign": {"agree": 1, "disagree": 0, "too_close_to_tell": 1}, "on_each_pair's_order": {"agree": 1, "disagree": 0}, "mean_difference": -0.02, "mean_absolute_difference_as_percent_of_the_mean_size": 40.0, "mean_absolute_difference_in_changes_between_members_as_percent_of_their_mean_size": 75.0}, "RPBE against rev-vdW-DF2": {"on_each_member's_sign": {"agree": 1, "disagree": 1}, "on_each_pair's_order": {"agree": 1, "disagree": 0}, "mean_difference": -0.065, "mean_absolute_difference_as_percent_of_the_mean_size": 63.3, "mean_absolute_difference_in_changes_between_members_as_percent_of_their_mean_size": 118.8}}}, {"quantity": "the barrier, as the rise from the reactants to the highest of them, the top and the products, in eV", "methods_and_checks": ["Plane-wave PAW DFT. rev-vdW-DF2 made the structures and vibrations, from starts that learned potentials proposed, and r²SCAN+rVV10, optB88-vdW and RPBE are single points on those structures. optB88-vdW is close kin to rev-vdW-DF2, so their agreement shows little, and RPBE has no dispersion, so it binds large fragments too weakly. A star marks what is adsorbed. Each fragment is alone in its cell on a clean face, where a film that grows is crowded and rough. Energies are electronic, with no zero-point energy unless they say so. Against 15 barriers of small molecules on Ru, Rh, Ir and NiAl, derived from measurements (three are those of functionals that match molecular beams, one of them RPBE), the mean absolute error was 0.41 eV (46% of the mean size) in rev-vdW-DF2, 0.50 (55%) in r²SCAN+rVV10, 0.35 (39%) in optB88-vdW and 0.16 (18%) in RPBE. On average rev-vdW-DF2 put the 7 from the gas 0.56 eV (77%) too low, the 5 splittings on the surface 0.29 eV (31%) too low and the 3 recombinations 0.28 eV (22%) too high. In rev-vdW-DF2, 29 differences between them of over 0.2 eV (0.87 on average) were 58% off, and 86% had the right sign. So rev-vdW-DF2 missed our pass mark (0.2 eV and 25%, with differences under 50% off and 85% right in sign). RPBE met it. Trends between faces are barely tested. No measured case had a halogen, a precursor or a large ligand, or was on Mo or a silicide. In all 26 whole reactions that were checked against tabulated enthalpies (of metal halides, carbonyls and RuO₄), all four methods put the way from the gaseous precursor to the film too far uphill, by a mean 1.6 to 1.9 eV a molecule (47% to 57% of the mean size). Their spread doesn't show this error, and how it's shared among the steps is unknown."], "members": [{"member": "Pt(111)", "rev-vdW-DF2": 0.66, "r²SCAN+rVV10": 0.68, "optB88-vdW": 0.71, "RPBE": 0.73}, {"member": "PtSi(011)", "rev-vdW-DF2": 0.22, "r²SCAN+rVV10": 0.2, "optB88-vdW": 0.17, "RPBE": 0.16}], "agreement": {"margin": 0.05, "all methods but RPBE": {"on_each_member's_sign": {"agree": 2, "disagree": 0}, "on_each_pair's_order": {"agree": 1, "disagree": 0}}, "all methods": {"on_each_member's_sign": {"agree": 2, "disagree": 0}, "on_each_pair's_order": {"agree": 1, "disagree": 0}}, "r²SCAN+rVV10 against rev-vdW-DF2": {"on_each_member's_sign": {"agree": 2, "disagree": 0}, "on_each_pair's_order": {"agree": 1, "disagree": 0}, "mean_difference": 0.0, "mean_absolute_difference_as_percent_of_the_mean_size": 4.5, "mean_absolute_difference_in_changes_between_members_as_percent_of_their_mean_size": 9.1}, "optB88-vdW against rev-vdW-DF2": {"on_each_member's_sign": {"agree": 2, "disagree": 0}, "on_each_pair's_order": {"agree": 1, "disagree": 0}, "mean_difference": 0.0, "mean_absolute_difference_as_percent_of_the_mean_size": 11.4, "mean_absolute_difference_in_changes_between_members_as_percent_of_their_mean_size": 22.7}, "RPBE against rev-vdW-DF2": {"on_each_member's_sign": {"agree": 2, "disagree": 0}, "on_each_pair's_order": {"agree": 1, "disagree": 0}, "mean_difference": 0.005, "mean_absolute_difference_as_percent_of_the_mean_size": 14.8, "mean_absolute_difference_in_changes_between_members_as_percent_of_their_mean_size": 29.5}}}]}